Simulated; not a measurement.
{"formula": "Mg2Au3Bi", "space_group": "P4/mmm", "property": "orbital make-up of the electronic states", "method": {"name": "r²SCAN, with Löwdin's projections of the states", "program": "our DFT code", "known_error": "In our tests on 61 crystals, our DFT code and VASP agreed within 0.05 eV on a centre and 1 point on a share nine times in ten, but another choice of orbitals often changes a share by 10 to 60% of itself, and typically moves a centre by 0.1 eV, or by 0.3 for an early metal's d and 0.7 for a metal's p."}, "notes": ["Our DFT code projects the states on free atoms' orbitals, made orthogonal by Löwdin's method, and our own script averages over energy, so counts and shares are approximate.", "A shell's centre is the mean energy of the middle 80% of its filled states, over all its element's atoms, and its marks are the means around their 10% and 90% points. Its count includes its share of the bonds, so a formally empty shell has one too.", "Energies are from the Fermi level, and states are counted down to −12 eV, or −17 for Bi 6s and Bi 6p. A shell may have gaps between its marks, so its centre is a mean and needn't be a level. Weight in a distant band can pull a mark far out, and the centre too.", "Densities of states are of both spins, and are converged to about 5%, except beside narrow peaks and in dips. Those at the Fermi level are averaged over about 0.1 eV, so beside a steep edge they take in its tail.", "These states are calculated without spin–orbit coupling, which would split Au 5d and Bi 6p."], "caution": "Some of these results are doubtful; see the notes after them.", "structure": {"cell": {"a": 3.383, "c": 10.356}, "sites": [["Mg", "2g", 0, 0, 0.1523], ["Au", "1c", 0.5, 0.5, 0], ["Au", "2h", 0.5, 0.5, 0.2902], ["Bi", "1b", 0, 0, 0.5]], "relaxed_in": "r²SCAN", "starting_structure": "a calculated one from the Alexandria database"}, "values": {"filled_shells": {"Au 5d": {"electrons_per_atom": 9.8, "centre_eV": -4.83, "lower_mark_eV": -5.9, "upper_mark_eV": -3.6}, "Bi 6s": {"electrons_per_atom": 2.0, "centre_eV": -11.02, "lower_mark_eV": -12.8, "upper_mark_eV": -4.5}, "Bi 6p": {"electrons_per_atom": 3.4, "centre_eV": -3.37, "lower_mark_eV": -7.1, "upper_mark_eV": -0.6}}, "states_at_the_fermi_level_per_eV_per_atom": 0.35, "mean_states_per_eV_per_atom_in_ranges_from_the_fermi_level": {"−1.5 to 0 eV": 0.31, "−0.3 to 0 eV": 0.44, "0 to 0.3 eV": 0.34, "0 to 1.5 eV": 0.3}, "shares_at_the_fermi_level_percent": {"Bi 6p": 28, "Au 5d": 9, "Bi 6s": 1, "the rest": 62}, "states_at_the_fermi_level_per_eV_per_atom_of_its_element": {"Au 5d": 0.066, "Bi 6s": 0.024, "Bi 6p": 0.57}}, "ground_state": {"method": "r²SCAN", "program": "our DFT code", "energy_above_hull_meV_per_atom": 81, "magnetic_order": "none"}, "notes_on_the_results": {"notes": ["Within 1.5 eV of the Fermi level the density of states, per eV and atom and averaged over about 0.1 eV, is highest (0.45) at −0.15 eV. Within 1.5 eV of the Fermi level it is lowest (0.22) at −0.80 eV.", "The rest of the states lies in shells that aren't named, such as most elements' outer s, or in no orbital, as between the atoms. At the Fermi level it is so large that the named shells are a poor description. Most metals' empty p shells aren't projected on, so their neighbours' counts and shares take in part of that weight."]}, "run_times": {"this_property": ["Our DFT code, r²SCAN single point with density of states (6 atoms, 484 k-points, 2,527-point k-mesh for the density of states): 31 s on 4 vCPUs (AMD EPYC)."]}}